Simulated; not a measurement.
{"formula": "KCN4HO5", "space_group": "Cc", "property": "Bader charges", "method": {"name": "r²SCAN, with Bader's analysis of the density", "program": "our DFT code", "known_error": "In our tests on over 100 crystals, our DFT code's and VASP's mean charges of an element differed by 0.01 e in the median, and by about 0.3 e at most, in perchlorates, where our DFT code's match a calculation with all the electrons."}, "notes": ["Sites are numbered by element in the order of the structure's list, and are given only where an element's atoms differ by 0.05 e or more.", "A Bader charge is not an oxidation state: in a salt it's usually smaller, and in an alloy it also counts how the atoms share the space.", "Our own script averages the atoms' charges, and gives any maximum of the density on a bond between two like atoms of a non-metal or metalloid to those atoms.", "The remaining notes are on the crystal's structure and ground state.", "The gap in r²SCAN is typically 20 to 30% too narrow, by our tests."], "values": {"mean_charges_e": {"K": 0.9, "C": 1.93, "N": -0.01, "H": 0.53, "O": -0.66}, "charges_of_unlike_sites_e": {"N1": 0.65, "N2": -0.67, "N3": 0.73, "N4": -0.76, "O1": -0.54, "O2": -1.24, "O3": -0.48, "O4": -0.57, "O5": -0.49}, "mean_basin_volumes_Å3": {"K": 19.7, "C": 4.4, "N": 9.8, "H": 2.3, "O": 15.9}}, "structure": {"cell": {"a": 13.705, "b": 6.079, "c": 9.64, "beta": 133.41}, "sites": [["K", "4a", 0, 0.0496, 0], ["C", "4a", 0.2174, 0.2149, 0.9325], ["N", "4a", 0.1828, 0.4701, 0.2699], ["N", "4a", 0.2685, 0.3968, 0.919], ["N", "4a", 0.3263, 0.1106, 0.6434], ["N", "4a", 0.3312, 0.0913, 0.0862], ["H", "4a", 0.4238, 0.124, 0.136], ["O", "4a", 0.0635, 0.4861, 0.6292], ["O", "4a", 0.1021, 0.1576, 0.843], ["O", "4a", 0.2231, 0.1712, 0.599], ["O", "4a", 0.2334, 0.2933, 0.278], ["O", "4a", 0.4315, 0.2152, 0.7423]], "relaxed_in": "r²SCAN", "starting_structure": "a calculated one from the Materials Cloud three-dimensional crystals database, as copied in the data set Massive Atomic Diversity"}, "ground_state": {"method": "r²SCAN", "program": "our DFT code", "energy_above_hull_meV_per_atom": 408, "magnetic_order": "none"}, "run_times": {"this_property": ["Our DFT code, r²SCAN single point with Bader charges (24 atoms, 144 k-points): 22 s on 16 vCPUs (AMD EPYC)."]}}